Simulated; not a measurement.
{"formula": "C20H10O4", "space_group": "P-1", "property": "band gap", "method": {"name": "HSE06, without phonons or spin–orbit coupling, but for the values that name the coupling", "program": "dft", "known_error": ""}, "notes": ["Coordinates of k are in the reciprocal axes of the conventional cell."], "structure": {"cell": {"a": 7.792, "b": 8.319, "c": 11.519, "alpha": 79.31, "beta": 79.3, "gamma": 69.03}, "sites": [["C", "2i", 0.0287, 0.2346, 0.3153], ["C", "2i", 0.0684, 0.7838, 0.439], ["C", "2i", 0.0949, 0.2496, 0.5102], ["C", "2i", 0.1353, 0.7975, 0.6361], ["C", "2i", 0.1423, 0.2479, 0.3884], ["C", "2i", 0.1635, 0.5192, 0.1295], ["C", "2i", 0.1782, 0.8094, 0.5124], ["C", "2i", 0.1957, 0.5378, -0.0006], ["C", "2i", 0.2076, 0.3074, 0.5689], ["C", "2i", 0.2481, 0.3338, 0.19], ["C", "2i", 0.2549, 0.97, 0.9815], ["C", "2i", 0.2925, 0.9903, 0.8573], ["C", "2i", 0.302, 0.2875, 0.317], ["C", "2i", 0.3338, 0.3788, 0.5061], ["C", "2i", 0.329, 0.418, 0.9368], ["C", "2i", 0.3674, 0.4016, 0.3759], ["C", "2i", 0.3752, 0.8439, 0.055], ["C", "2i", 0.4154, 0.2339, 0.119], ["C", "2i", 0.463, 0.8828, 0.8078], ["C", "2i", 0.4562, 0.2644, 0.9965], ["H", "2i", 0.1131, 0.7824, 0.3443], ["H", "2i", 0.1105, 0.6579, 0.954], ["H", "2i", 0.1245, 0.0537, 0.0222], ["H", "2i", 0.1789, 0.3059, 0.6647], ["H", "2i", 0.2271, 0.8101, 0.6911], ["H", "2i", 0.1915, 0.0848, 0.8041], ["H", "2i", 0.3045, 0.8354, 0.4721], ["H", "2i", 0.3353, 0.8264, 0.1506], ["H", "2i", 0.3512, 0.4422, 0.8403], ["H", "2i", 0.4053, 0.4332, 0.552], ["O", "2i", 0.0667, 0.6373, 0.1865], ["O", "2i", 0.0916, 0.2626, 0.1976], ["O", "2i", 0.4505, 0.4957, 0.3172], ["O", "2i", 0.4738, 0.1265, 0.3101]], "relaxed_in": "r²SCAN+rVV10", "starting_structure": "a measured one from the Crystallography Open Database"}, "values": {"band_gap_eV": 2.66, "gap_type": "indirect", "valence_top_at": "zone-boundary point k = (0.5, 0, 0.5)", "conduction_bottom_at": "zone-boundary point k = (0.5, 0.5, 0.5)", "least_direct_gap_eV": 2.73, "least_direct_gap_at": "zone-boundary point k = (0.5, 0, 0)", "band_gap_with_spin_orbit_eV": 2.66}, "ground_state": {"method": "r²SCAN+rVV10", "program": "dft", "energy_above_hull_meV_per_atom": 311, "band_gap_eV": 1.9, "magnetic_order": "none"}, "notes_on_the_results": {"notes": ["Spin–orbit coupling doesn't change the gap in r²SCAN on this structure, and so is taken not to change HSE06's."]}, "run_times": {"this_property": ["HSE06 single point with band energies (68 atoms, 18 k-points, bands at 8 k-points): 58 s on 32 vCPUs (Intel Xeon).", "r²SCAN single point, 2 runs (68 atoms): 13 s (18 k-points) and 22 s (60 k-points) on 16 vCPUs (Intel Xeon).", "r²SCAN single point with band energies, 2 runs (68 atoms, 18 k-points): 41 s (bands at 67 k-points) and 65 s (bands at 96 k-points) on 16 vCPUs (Intel Xeon).", "r²SCAN+SOC single point with band energies (68 atoms, 18 k-points, with a search for the band edges over many further k-points): 59 s on 16 vCPUs (Intel Xeon).", "Together these used 84 vCPU-minutes.", "Of these, the runs added for a study of the band edges with spin–orbit coupling (methods run: r²SCAN, r²SCAN+SOC) used 53 vCPU-minutes.", "A calculation may also rest on runs that weren't added for it."]}}